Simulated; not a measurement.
{"reaction": "[La(H₃SiO₄)(H₂O)₇]²⁺ + H₃SiO₄⁻ ⇌ [La(H₃SiO₄)₂(H₂O)₆]⁺ + H₂O", "what": "Binding of H₃SiO₄⁻, to give La(III) with 2 × silicate, at a net charge of +1", "ligand": {"name": "silicate", "as_a_neutral_molecule": "H₄SiO₄", "SMILES_without_its_movable_protons,_and_with_its_donors_numbered": "[O-:1][Si]([O-:2])([O-:3])[O-:4]"}, "about": "An equilibrium in water at 25 °C and infinite dilution, of the sort that decides what wet etches, cleans and polishes dissolve and keep in solution. A complex here has one central atom, and is given in its lowest form found, with whatever number of bound waters that has. Ions and ligands are crossed to fill series, so many of these species would really precipitate, polymerise or react further, or form too slowly to be seen, and none of that is considered.", "series": ["Binding of H₃SiO₄⁻, to give M(III) with 2 × silicate, at a net charge of +1", "Binding of L, with a charge of −1, to give La(III) with 2 × L, at a net charge of +1", "Binding of H₃SiO₄⁻, to give La(III) with n × silicate, at a net charge of +3 − n"], "method": {"solvent": "There are two models of the water, both inside a continuum. The fuller one gives each solute 12 explicit outer waters, beyond any that are bound to its centre. The other has no outer waters. The continuum has no hydrogen bonds, and hydrates small or highly charged ions too weakly, so without outer waters a reaction that neutralises charge is often too favourable by many powers of ten.", "structures": "The learned potential OrbMol-v2, with a cheap continuum and corrections from DFT, searched the number of bound waters, the donors, the protons' places, the shape and the conformation. The lowest forms were then relaxed in B3LYP-D4 by PySCF, in C-PCM water with SMD's radii, with def2-SVP on H to F, def2-TZVP on heavier atoms (less the main groups' f functions), and diffuse functions on N, chalcogens and halogens. They were ranked by their free energy in ωB97M-V, the main method, less 8 kJ/mol for each bound water, which is our estimate of its gain from outer waters. The lowest was given outer waters, as were any close second and any likely form with one or two more bound waters, which may last only among outer ones. The lowest of those was then taken, by that method and the potential's vibrations, or by DFT's own where those were in doubt. It's used in every method. The model with no outer waters uses the form from which that cluster was begun, which needn't be its own lowest. Except under its clusters, a species is described below as it is with no outer waters.", "outer_waters": "The learned potential searched about 250 arrangements of the outer waters on that form, and B3LYP-D4 relaxed the whole of the likeliest cluster in which the solute keeps its protons and ligands. Its vibrations are from one-sided differences of DFT's forces, less the potential's estimate of their anharmonic error. A solute X has the chemical potential of X(H₂O)₁₂, less that of (H₂O)₁₂ at a twelfth of the liquid's concentration. One minimum so stands for the liquid's many arrangements. Bound waters may come off as it relaxes, which leaves more than 12 outer ones, and those further ones are subtracted at water's own chemical potential. The solute's conformation isn't searched again among the waters, so it may keep an inner hydrogen bond that they would really open. A free ligand, or an ion with only water's ligands, usually has the mean of two or three independent searches. Any CCSD(T) value with outer waters is ωB97M-V's, plus what CCSD(T) changes in the reaction without them, in which each proton is for this counted as H₃O⁺ less H₂O. There is none if a species has another form among the waters.", "free_energies": "All methods share the terms for nuclear motion: a rigid rotor with B3LYP-D4's unscaled harmonic vibrations, from differences of its forces, with Grimme's free-rotor entropy for modes under about 100 cm⁻¹. Small imaginary wavenumbers, which waters' nearly free turns often give, count as real. The terms include the spin's multiplicity and the symmetry number, which for a complex and its clusters is that of its donors on the nearest ideal polyhedron, halved if it's chiral and its ligand isn't. A linear complex has the whole molecule's, if that is larger. Other forms, conformers and orbital degeneracy aren't counted. Solutes are at 1 mol/L, and water is the pure liquid.", "stand_ins": "So it searched again, with a closed-shell element standing in for the centre, for the forms and outer waters of [La(H₃SiO₄)(H₂O)₇]²⁺, and for the forms and outer waters of [La(H₃SiO₄)₂(H₂O)₆]⁺. DFT relaxed both results with the real element, and the second was taken if it was clearly lower or a new form.", "energies": "Final energies are single points by PySCF, in the def2-TZVPD basis with density fitting, in SMD's continuum of water at 25 °C, with SMD18's radii for Br and I and at least 2 Å for each metal. Elements past Kr have def2's scalar-relativistic core potentials, and there is no other relativity, no spin–orbit coupling and no counterpoise correction. The second continuum is C-PCM, with 1.2 times the van der Waals radii (1.32 Å for H, and at least 2.4 Å for metals) and no surface tensions. The values in a vacuum are on the same structures. There most ions with two or more negative charges don't bind their last electrons, which only the basis holds in.", "water": "With outer waters, a water molecule's chemical potential is the step from (H₂O)₁₂ to (H₂O)₁₃, by the means of about 16 searches of each. Without them, it's that of one molecule in the continuum, at 55.34 mol/L.", "properties": "Charges, spins and Wiberg's bond orders are of ωB97M-V's orbitals in SMD, in intrinsic atomic orbitals that are built on the free atoms' Hartree–Fock orbitals. The frontier levels are that calculation's too, where the lowest empty one is often a diffuse state, and the dipole is about the centre of mass.", "tests": "Of 464 species that were searched again with twice the starts, 13 came out over 14 kJ/mol lower with outer waters, which is 2.5 powers of ten in a constant, and 13 as much higher. The largest fall was 25 kJ/mol. Of 925 searches of outer waters on ions that had several, 1 ended over 25 kJ/mol above their middle one, or the lower of two. Such a stray is left out, but wouldn't be noticed in a complex with a ligand, which nearly always has only one. In 189 reactions with no outer waters, ωB97M-V/def2-QZVPPD was 2.9 kJ/mol from the main method on average (4.2% of their free energies' mean size). In 189 reactions with no outer waters, ωB97M-V by Psi4 was 0.9 kJ/mol from the main method on average (1.3% of their free energies' mean size).", "runs": "The runs below include those on rival forms, whose warnings needn't apply to the forms that are used."}, "results": [{"model": "with 12 outer waters", "equation": "[La(H₃SiO₄)(H₂O)₇]²⁺ + H₃SiO₄⁻ ⇌ [La(H₃SiO₄)₂(H₂O)₆]⁺ + H₂O", "known_error": "Against 553 binding constants that were measured, or follow from measured constants, ωB97M-V's values with 12 outer waters were 2.5 powers of ten off on average (50% of their mean size), with a mean error of +1.8. The other methods' average misses were: PBE0-D3(BJ) 3.3, r²SCAN-D4 2.9, CCSD(T) 2.5 (on 131). Between like-charged cases that differ only in the ion or the ligand, the 2741 changes were off by 67% of their measured mean size, and 92% of the 1754 of a power of ten or more had the right sign. Within one oxidation state, the 2708 changes were off by 67% of their measured mean size, and 92% of the 1736 of a power of ten or more had the right sign. The check of ωB97M-V, whose marks were 2 powers of ten, 50% and 85%, was missed. For the 270 with a ligand that we class, like this one, as binding by one donor, the mean error was +0.3, with a standard deviation of 1.9. For the 137 with this case's charges, the mean error was +1.3, with a standard deviation of 2.0. For the 10 with this ion, the mean error was +0.7, with a standard deviation of 3.6. For the 5 with this ligand, the mean error was −0.6, with a standard deviation of 1.7.", "scatter": "Independent searches of one solute's outer waters scatter by about 6 kJ/mol, which here is a standard deviation of about 1.5 in the value.", "log₁₀ K of binding": {"ωB97M-V": 1.6, "PBE0-D3(BJ)": 1.1, "r²SCAN-D4": 0.7}, "agreement": "The 3 methods agree in sign, and span 0.9, or 56% of ωB97M-V's value. They share the structures and the model of the water, whose errors aren't in that spread."}, {"model": "with no outer waters", "equation": "[La(H₃SiO₄)(H₂O)₇]²⁺ + H₃SiO₄⁻ ⇌ [La(H₃SiO₄)₂(H₂O)₆]⁺ + H₂O", "known_error": "Against 553 binding constants that were measured, or follow from measured constants, ωB97M-V's values with no outer waters were 9.3 powers of ten off on average (185% of their mean size), with a mean error of +9.3. The other methods' average misses were: PBE0-D3(BJ) 10.0, r²SCAN-D4 10.1, LC-ωPBE-D3(BJ) 10.4, CCSD(T) 9.1 (on 188). Between like-charged cases that differ only in the ion or the ligand, the 2741 changes were off by 121% of their measured mean size, and 93% of the 1754 of a power of ten or more had the right sign. Within one oxidation state, the 2708 changes were off by 120% of their measured mean size, and 93% of the 1736 of a power of ten or more had the right sign. The check of ωB97M-V, whose marks were 2 powers of ten, 50% and 85%, was missed. For the 270 with a ligand that we class, like this one, as binding by one donor, the mean error was +6.9, with a standard deviation of 5.1. For the 137 with this case's charges, the mean error was +7.7, with a standard deviation of 4.2. For the 10 with this ion, the mean error was +6.9, with a standard deviation of 5.5. For the 5 with this ligand, the mean error was +8.7, with a standard deviation of 4.0.", "log₁₀ K of binding": {"ωB97M-V": 8.0, "PBE0-D3(BJ)": 8.7, "r²SCAN-D4": 9.0, "LC-ωPBE-D3(BJ)": 8.5}, "agreement": "The 4 methods agree in sign, and span 1.0, or 12% of ωB97M-V's value. They share the structures and the model of the water, whose errors aren't in that spread.", "in_another_continuum": {"ωB97M-V in C-PCM": 14.6}}], "free_energy's_parts_kJ_per_mol": {"ωB97M-V energy in a vacuum": -839.3, "ωB97M-V SMD solvation": 755.7, "B3LYP-D4 nuclear motion, with spin and symmetry": 37.8, "total with no outer waters": -45.8, "ωB97M-V change to the model with outer waters": 36.4, "total with 12 outer waters": -9.4}, "species": [{"species": "[La(H₃SiO₄)(H₂O)₇]²⁺", "spin": "singlet", "coordination_number": 8, "shape": "square antiprismatic", "bonds_to_the_centre": [{"donor": "O of H₃SiO₄", "B3LYP-D4_lengths_Å": [2.398], "ωB97M-V_bond_orders": [0.5]}, {"donor": "H₂O", "B3LYP-D4_lengths_Å": [2.637, 2.647, 2.649, 2.65, 2.659, 2.671, 2.686], "ωB97M-V_bond_orders": [0.26, 0.24, 0.25, 0.25, 0.24, 0.24, 0.23]}], "ωB97M-V_charges_e": {"La": 1.73, "H₃SiO₄": -0.59, "H₂O, on average": 0.12}, "the_ligands'_movable_protons_are_on": {"O": 3}, "most_positive_proton": {"on": "O", "ωB97M-V_charge_e": 0.427, "B3LYP-D4_bond_length_Å": 0.97}, "ωB97M-V_levels_eV": {"highest filled": -10.718, "lowest empty": 0.246}, "ωB97M-V_dipole_D": 18.35, "ωB97M-V_SMD_solvation_energy_kJ_per_mol": -955.4, "B3LYP-D4_zero_point_energy_kJ_per_mol": 557.4, "symmetry_number": 1, "searched": {"relaxations by the learned potential": 1320, "constitutions ranked by DFT": 109, "forms that DFT began to relax": 23}, "other_forms": [{"form": "[La(H₃SiO₄)(H₂O)₈]²⁺", "spin": "singlet", "shape": "capped square antiprismatic", "donors": {"O of H₃SiO₄": 1, "H₂O": 8}, "the_ligands'_movable_protons_are_on": {"O": 3}, "free_energy_above_it_with_no_outer_waters_kJ_per_mol": {"ωB97M-V": 11.7, "PBE0-D3(BJ)": 11.5, "r²SCAN-D4": 6.1, "LC-ωPBE-D3(BJ)": 15.0}}, {"form": "[La(H₃SiO₄)(H₂O)₅]²⁺", "spin": "singlet", "shape": "octahedral", "donors": {"O of H₃SiO₄": 1, "H₂O": 5}, "the_ligands'_movable_protons_are_on": {"O": 3}, "free_energy_above_it_with_no_outer_waters_kJ_per_mol": {"ωB97M-V": 13.9, "PBE0-D3(BJ)": 9.2, "r²SCAN-D4": 15.5, "LC-ωPBE-D3(BJ)": 6.9}}], "forms_compared_with_outer_waters": {"about": "Each is from its own search, and as DFT left it. Their free energies are by ωB97M-V and the learned potential's vibrations, and are unsure by about 10 kJ/mol. ", "forms": [{"form": "[La(H₃SiO₄)(H₂O)₇]²⁺", "spin": "singlet", "shape": "square antiprismatic", "donors": {"O of H₃SiO₄": 1, "H₂O": 7}, "the_ligands'_movable_protons_are_on": {"O": 3}, "free_energy_kJ_per_mol": 0}, {"form": "[La(H₃SiO₄)(H₂O)₈]²⁺", "spin": "singlet", "shape": "tricapped trigonal prismatic", "donors": {"O of H₃SiO₄": 1, "H₂O": 8}, "the_ligands'_movable_protons_are_on": {"O": 3}, "free_energy_kJ_per_mol": 11}]}, "its_clusters_with_outer_waters": [{"hydrogen_bonds_given_to_the_outer_waters": 13, "hydrogen_bonds_taken_from_them": 6, "ωB97M-V_charge_on_them_e": 0.47, "B3LYP-D4_bonds_to_the_centre_Å": {"O of H₃SiO₄": [2.449], "H₂O": [2.559, 2.63, 2.631, 2.696, 2.698, 2.726, 2.735]}, "ωB97M-V_chemical_potential_less_that_with_no_outer_waters_kJ_per_mol": -6.7}]}, {"species": "H₃SiO₄⁻", "spin": "singlet", "the_ligands'_movable_protons_are_on": {"O": 3}, "most_positive_proton": {"on": "O", "ωB97M-V_charge_e": 0.409, "B3LYP-D4_bond_length_Å": 0.968}, "ωB97M-V_most_negative_donor's_charge_e": -1.24, "ωB97M-V_levels_eV": {"highest filled": -9.673, "lowest empty": 0.75}, "ωB97M-V_dipole_D": 2.56, "ωB97M-V_SMD_solvation_energy_kJ_per_mol": -328.1, "B3LYP-D4_zero_point_energy_kJ_per_mol": 118.1, "symmetry_number": 3, "searched": {"relaxations by the learned potential": 176, "constitutions ranked by DFT": 1, "forms that DFT began to relax": 5}, "its_clusters_with_outer_waters": [{"hydrogen_bonds_given_to_the_outer_waters": 3, "hydrogen_bonds_taken_from_them": 6, "ωB97M-V_charge_on_them_e": -0.26, "ωB97M-V_chemical_potential_less_that_with_no_outer_waters_kJ_per_mol": -28.3}, {"hydrogen_bonds_given_to_the_outer_waters": 3, "hydrogen_bonds_taken_from_them": 6, "ωB97M-V_charge_on_them_e": -0.26, "ωB97M-V_chemical_potential_less_that_with_no_outer_waters_kJ_per_mol": -24.0}, {"hydrogen_bonds_given_to_the_outer_waters": 3, "hydrogen_bonds_taken_from_them": 6, "ωB97M-V_charge_on_them_e": -0.25, "ωB97M-V_chemical_potential_less_that_with_no_outer_waters_kJ_per_mol": -29.5}]}, {"species": "[La(H₃SiO₄)₂(H₂O)₆]⁺", "spin": "singlet", "coordination_number": 8, "shape": "square antiprismatic", "bonds_to_the_centre": [{"donor": "O of H₃SiO₄", "B3LYP-D4_lengths_Å": [2.42, 2.483], "ωB97M-V_bond_orders": [0.48, 0.41]}, {"donor": "H₂O", "B3LYP-D4_lengths_Å": [2.662, 2.672, 2.679, 2.682, 2.694, 2.707], "ωB97M-V_bond_orders": [0.25, 0.24, 0.23, 0.23, 0.23, 0.22]}], "ωB97M-V_charges_e": {"La": 1.67, "H₃SiO₄, on average": -0.68, "H₂O, on average": 0.11}, "the_ligands'_movable_protons_are_on": {"O": 6}, "most_positive_proton": {"on": "O", "ωB97M-V_charge_e": 0.425, "B3LYP-D4_bond_length_Å": 0.97}, "ωB97M-V_levels_eV": {"highest filled": -10.382, "lowest empty": 0.297}, "ωB97M-V_dipole_D": 23.32, "ωB97M-V_SMD_solvation_energy_kJ_per_mol": -497.0, "B3LYP-D4_zero_point_energy_kJ_per_mol": 625.7, "symmetry_number": 1.0, "searched": {"relaxations by the learned potential": 616, "constitutions ranked by DFT": 64, "forms that DFT began to relax": 18}, "other_forms": [{"form": "[La(H₃SiO₄)₂(H₂O)₅]⁺", "spin": "singlet", "shape": "capped octahedral", "donors": {"O of H₃SiO₄": 2, "H₂O": 5}, "the_ligands'_movable_protons_are_on": {"O": 6}, "free_energy_above_it_with_no_outer_waters_kJ_per_mol": {"ωB97M-V": 5.8, "PBE0-D3(BJ)": 3.3, "r²SCAN-D4": 7.3, "LC-ωPBE-D3(BJ)": 2.1}}, {"form": "[La(H₃SiO₄)₂(H₂O)₄]⁺", "spin": "singlet", "shape": "octahedral", "donors": {"O of H₃SiO₄": 2, "H₂O": 4}, "the_ligands'_movable_protons_are_on": {"O": 6}, "free_energy_above_it_with_no_outer_waters_kJ_per_mol": {"ωB97M-V": 18.6, "PBE0-D3(BJ)": 12.0, "r²SCAN-D4": 21.7, "LC-ωPBE-D3(BJ)": 12.5}}], "B3LYP-D4_harmonic_wavenumbers_cm⁻¹": "16i 30 40 53 55 63 68 73 81 85 90 95 102 105 112 114 117 121 139 148 151 162 174 189 192 193 198 205 208 210 216 219 225 232 239 260 270 280 290 305 314 326 339 341 344 347 354 360 382 392 394 402 409 430 444 455 483 630 692 752 759 769 791 804 829 831 858 882 891 904 907 1001 1005 1087 1136 1561 1563 1574 1581 1594 1609 3282 3416 3485 3543 3742 3760 3763 3763 3799 3806 3809 3812 3814 3815 3825 3837 3842 3843", "B3LYP-D4_atoms_Å": "La 0.000 0.000 0.000; O -1.717 -1.333 -1.064; Si -1.588 -2.501 -2.133; O -0.276 -2.292 -3.116; O -1.347 -4.010 -1.450; O -2.913 -2.709 -3.100; O 1.461 -1.654 -1.138; Si 2.121 -3.012 -0.639; O 2.889 -3.889 -1.806; O 3.173 -2.636 0.589; O 1.014 -4.052 0.022; O 2.243 -0.176 1.455; O 0.164 0.929 -2.510; O -1.932 1.849 -0.324; O -0.277 -2.111 1.671; O -0.788 0.819 2.408; O 1.079 2.441 0.134; H 0.501 -2.014 -2.561; H -2.034 -4.327 -0.844; H -3.336 -1.908 -3.443; H 3.529 -3.428 -2.369; H 3.624 -3.343 1.073; H 0.195 -4.186 -0.514; H 2.678 -1.047 1.315; H 2.110 -0.101 2.412; H 1.038 1.283 -2.741; H 0.021 0.197 -3.133; H -2.814 1.551 -0.051; H -2.035 2.105 -1.254; H 0.094 -2.919 1.255; H -1.221 -2.303 1.785; H -1.103 0.139 3.023; H -1.451 1.526 2.445; H 1.685 2.598 0.876; H 0.461 3.188 0.147", "forms_compared_with_outer_waters": {"about": "Each is from its own search, and as DFT left it. Their free energies are by ωB97M-V and the learned potential's vibrations, and are unsure by about 10 kJ/mol. ", "forms": [{"form": "[La(H₃SiO₄)₂(H₂O)₆]⁺", "spin": "singlet", "shape": "dodecahedral", "donors": {"O of H₃SiO₄": 2, "H₂O": 6}, "the_ligands'_movable_protons_are_on": {"O": 6}, "free_energy_kJ_per_mol": 0}, {"form": "[La(H₃SiO₄)₂(H₂O)₇]⁺", "spin": "singlet", "shape": "tricapped trigonal prismatic", "donors": {"O of H₃SiO₄": 2, "H₂O": 7}, "the_ligands'_movable_protons_are_on": {"O": 6}, "free_energy_kJ_per_mol": 8}]}, "its_clusters_with_outer_waters": [{"hydrogen_bonds_given_to_the_outer_waters": 12, "hydrogen_bonds_taken_from_them": 9, "ωB97M-V_charge_on_them_e": 0.23, "B3LYP-D4_bonds_to_the_centre_Å": {"O of H₃SiO₄": [2.51, 2.524], "H₂O": [2.626, 2.669, 2.678, 2.733, 2.735, 2.738]}, "ωB97M-V_chemical_potential_less_that_with_no_outer_waters_kJ_per_mol": -6.6}], "the_first_cluster's_B3LYP-D4_atoms_Å": "La 0.000 0.000 0.000; O -2.092 -0.999 -0.998; Si -2.237 -2.095 -2.162; O -1.123 -1.876 -3.349; O -2.054 -3.645 -1.612; O -3.742 -2.083 -2.865; O 0.913 -1.664 -1.643; Si 1.545 -3.115 -1.491; O 1.929 -3.850 -2.920; O 2.858 -3.035 -0.501; O 0.481 -4.173 -0.765; O 2.566 -0.526 0.511; O 0.651 1.258 -2.211; O -1.469 2.237 -0.096; O -0.181 -2.380 1.331; O -1.269 0.216 2.417; O 1.217 1.946 1.488; H -0.241 -1.709 -2.911; H -2.658 -3.931 -0.872; H -4.079 -1.232 -3.186; H 2.513 -3.372 -3.528; H 3.249 -3.861 -0.106; H -0.453 -4.110 -1.096; H 2.808 -1.457 0.298; H 2.808 -0.350 1.447; H 0.426 2.214 -2.165; H 1.637 1.234 -2.156; H -2.348 1.985 -0.482; H -1.064 2.911 -0.685; H 0.053 -3.155 0.778; H -1.160 -2.415 1.436; H -0.688 -0.220 3.077; H -1.331 1.159 2.677; H 1.765 1.489 2.166; H 0.516 2.425 1.980; O 3.804 -5.315 0.567; H 4.135 -5.187 1.469; H 2.944 -5.796 0.669; O -5.742 -3.398 -1.405; H -5.109 -2.893 -1.964; H -6.362 -2.735 -1.067; O 2.655 0.276 3.123; H 1.992 -0.350 3.509; H 3.346 0.405 3.789; O 1.299 -6.425 0.561; H 0.855 -6.453 1.422; H 0.912 -5.644 0.097; O 3.338 1.259 -1.522; H 3.172 0.623 -0.790; H 3.217 2.138 -1.104; O -3.706 1.108 -1.102; H -4.410 0.995 -0.447; H -3.169 0.264 -1.065; O 0.601 -1.380 3.741; H 0.486 -1.955 4.512; H 0.439 -1.943 2.946; O -1.169 2.968 2.470; H -1.458 2.897 1.526; H -1.573 3.768 2.837; O -3.792 -4.258 0.364; H -4.585 -3.983 -0.153; H -3.598 -3.496 0.946; O -2.924 -1.805 1.431; H -2.615 -1.063 1.990; H -2.720 -1.491 0.508; O 2.457 3.623 -0.240; H 2.064 3.071 0.485; H 2.976 4.314 0.198; O 0.113 3.907 -1.610; H 0.004 4.678 -2.186; H 0.979 4.012 -1.145"}], "run_times": ["a search by a learned potential (OrbMol-v2, with a cheap continuum), with single points by B3LYP-D4 in C-PCM water in PySCF (33 atoms): 499 s on 16 vCPUs (AMD EPYC).", "relaxation of the likeliest forms by B3LYP-D4 in C-PCM water, in PySCF, 8 runs (30 to 41 atoms): 349 to 3,648 s each on 16 vCPUs (AMD EPYC).", "a search by a learned potential (OrbMol-v2, with a cheap continuum), with single points and forces by B3LYP-D4 in C-PCM water in PySCF, 3 runs (33 to 41 atoms): 867 to 1,455 s each on 16 vCPUs (AMD EPYC).", "a search by a learned potential (OrbMol-v2, with a cheap continuum and a closed-shell stand-in for the centre), with single points by B3LYP-D4 in C-PCM water in PySCF (33 atoms): 773 s on 16 vCPUs (AMD EPYC).", "a search by a learned potential (OrbMol-v2, with a cheap continuum and a closed-shell stand-in for the centre), with single points and forces by B3LYP-D4 in C-PCM water in PySCF, 3 runs (33 to 38 atoms): 532 to 2,201 s each on 16 vCPUs (AMD EPYC, Intel Xeon).", "a search by a learned potential (OrbMol-v2, with a cheap continuum), with single points by B3LYP-D4 in C-PCM water in PySCF, 2 runs (3 to 8 atoms): 18 to 67 s each on 8 vCPUs (AMD EPYC).", "relaxation of the likeliest forms by B3LYP-D4 in C-PCM water, in PySCF, 2 runs (3 to 8 atoms): 17 to 177 s each on 4 vCPUs (AMD EPYC).", "vibrations by B3LYP-D4 in C-PCM water, in PySCF, 2 runs (3 to 8 atoms): 5 to 91 s each on 4 vCPUs (AMD EPYC).", "def2-TZVPD single points in PySCF, in four functionals in SMD water, and in ωB97M-V also in C-PCM and a vacuum, 6 runs (3 to 24 atoms): 11 to 887 s each on 4 vCPUs (AMD EPYC, Intel Xeon).", "def2-TZVPD single points in PySCF, in four functionals in SMD water, and in ωB97M-V also in C-PCM and a vacuum, 14 runs (27 to 35 atoms): 742 to 1,726 s each on 8 vCPUs (AMD EPYC, Intel Xeon).", "vibrations by B3LYP-D4 in C-PCM water, in PySCF, 2 runs (24 to 30 atoms): 940 to 1,512 s each on 16 vCPUs (AMD EPYC).", "vibrations by B3LYP-D4 in C-PCM water, in PySCF, 5 runs (29 to 35 atoms): 643 to 1,841 s each on 32 vCPUs (AMD EPYC, Intel Xeon).", "a search of outer waters by a learned potential (OrbMol-v2, with a cheap continuum), 7 runs (44 to 74 atoms): 609 to 2,046 s each on 32 vCPUs (AMD EPYC).", "relaxation with outer waters by B3LYP-D4 in C-PCM water, in PySCF, 8 runs (66 to 74 atoms): 874 to 1,944 s each on 32 vCPUs (AMD EPYC, Intel Xeon).", "a search of outer waters by a learned potential (OrbMol-v2, with a cheap continuum), with a closed-shell stand-in for the centre, 4 runs (66 to 74 atoms): 1,542 to 2,420 s each on 32 vCPUs (AMD EPYC, Intel Xeon).", "def2-TZVPD single points in PySCF, in three functionals in SMD water, 2 runs (66 to 69 atoms): 1,331 to 1,523 s each on 32 vCPUs (AMD EPYC, Intel Xeon).", "vibrations with outer waters by B3LYP-D4 in C-PCM water, in PySCF, 13 runs (44 to 71 atoms): 1,371 to 4,229 s each on 32 vCPUs (AMD EPYC, Intel Xeon).", "relaxation with outer waters by B3LYP-D4 in C-PCM water, in PySCF, 3 runs (44 atoms): 348 to 768 s each on 16 vCPUs (AMD EPYC, Intel Xeon).", "def2-TZVPD single points in PySCF, in three functionals in SMD water, 3 runs (44 atoms): 546 to 598 s each on 16 vCPUs (AMD EPYC, Intel Xeon).", "def2-TZVPD single points in PySCF, in four functionals in SMD water, and in ωB97M-V also in C-PCM and a vacuum (38 atoms): 1,042 s on 16 vCPUs (AMD EPYC).", "a search for forms with more bound waters by a learned potential (OrbMol-v2, with a cheap continuum), with single points by B3LYP-D4 in C-PCM water in PySCF (38 atoms): 118 s on 16 vCPUs (AMD EPYC).", "def2-TZVPD single points in PySCF, in three functionals in SMD water, 2 runs (71 to 74 atoms): 1,129 to 1,524 s each on 60 vCPUs (AMD EPYC, Intel Xeon)."]}